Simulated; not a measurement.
{"formula": "RuP4", "space_group": "P-1", "property": "point defect", "of": {"defect": "C on P's site", "site": ["P", "2i", 0.273, 0.4272, 0.4508]}, "method": {"name": "HSE06 supercell at one k-point, with the atoms held where r²SCAN left them after a search in PBEsol, and corrected for its size", "program": "VASP 6.6.1, with our DFT code for the band gap and the permittivities, and pydefect 0.10.1 for the correction"}, "notes": ["Only the nearest neighbours are listed, so longer bonds may be left out.", "The remaining notes are on the crystal's structure and ground state.", "The gap in r²SCAN is typically 20 to 30% too narrow, by our tests."], "values": {"host_band_gap_eV": 1.93, "stable_charges": [1, -1], "further_charges_may_be_stable": true, "transition_levels": [{"charges": "+1/-1", "above_valence_band_eV": 0.73, "below_conduction_band_eV": 1.19}]}, "structure": {"cell": {"a": 4.732, "b": 7.17, "c": 7.548, "alpha": 111.1, "beta": 90.37, "gamma": 100.52}, "sites": [["Ru", "1a", 0, 0, 0], ["Ru", "2i", 0.0587, 0.6265, 0.3291], ["P", "2i", 0.1787, 0.1616, 0.7849], ["P", "2i", 0.2059, 0.7042, 0.8759], ["P", "2i", 0.273, 0.4272, 0.4508], ["P", "2i", 0.3409, 0.914, 0.5625], ["P", "2i", 0.3912, 0.1691, 0.2316], ["P", "2i", 0.4016, 0.6317, 0.0993]], "relaxed_in": "r²SCAN", "starting_structure": "a measured one from the Crystallography Open Database"}, "ground_state": {"method": "r²SCAN", "program": "our DFT code", "energy_above_hull_meV_per_atom": 0, "magnetic_order": "none"}, "notes_on_the_results": {"notes": ["Charges from +1 to −1 were calculated, in a supercell of 75 atoms whose images lie 10.2 Å apart. There, at one mean-value k-point, away from Γ, VASP relaxed eleven defect structures with PBEsol, and then, with r²SCAN, the best at each charge that the defect held. A relaxation stops, often at its first step in the second functional, once it is predicted to gain under 4 meV more in the first or 8 meV in the second, and that gain is counted. One that runs out of steps may have up to 50 meV left. The size correction (after Kumagai and Oba) uses a static permittivity of 17.8 to 19.6 by axis. Of three sites it is on the one that is lowest at a charge of −1, by 0.29 and 0.44 eV in PBEsol. Its other charges were started only there, and on another site its levels may differ. Of the six sites that P has, only three were calculated.", "VASP then ran HSE06 on three of the defect's structures and on the perfect cell, with the atoms held. Those are the states that were stable in r²SCAN or might become so, and the hybrid hasn't tested any other charge. The valence-band top is the perfect cell's highest level, moved by r²SCAN's step from its k-point to the true top, and the gap of 1.9 eV is HSE06's by our DFT code.", "As the Fermi level rises through the gap, the defect's charge goes from +1 to −1. (+1/−1) lies 0.73 eV above the valence-band top and 1.19 eV below the conduction-band bottom. It takes more than one electron at once, but there the charge 0 lies 0.01 eV higher, so near that a negative U isn't shown.", "Counting from the valence-band top, the study from r²SCAN's energies, in the same gap, has (+1/−1) at 0.84 eV.", "At a charge of −1, it has 2 P at 1.80 to 1.86 Å and 2 Ru at 2.29 to 2.47 Å, where P had 2 P at 2.16 to 2.20 Å and 2 Ru at 2.32 to 2.38 Å. At a charge of +1, it has 2 P at 1.82 to 1.87 Å and 2 Ru at 2.19 to 2.23 Å, where P had 2 P at 2.16 to 2.20 Å and 2 Ru at 2.32 to 2.38 Å."], "on_the_method": {"known_error": "Only two deep acceptors' levels were checked, which were 0.06 and 0.13 eV deeper than measured."}}, "run_times": {"this_property": ["Our DFT code, r²SCAN single point (15 atoms, 45 k-points): 9 s on 4 vCPUs (AMD EPYC).", "Our DFT code, HSE06 single point with band energies (15 atoms, 72 k-points, bands at 8 k-points): 4.9 min on 16 vCPUs (AMD EPYC).", "Our DFT code, r²SCAN single point with band energies (15 atoms, 96 k-points, bands at 4 k-points): 10 s on 16 vCPUs (Intel Xeon).", "Our DFT code, r²SCAN DFPT Γ-point phonons, permittivity and Born charges with their ground state (15 atoms, 72 k-points, 240-point k-mesh for the density and further k-points of its own for the field's response): 2.2 min on 16 vCPUs (AMD EPYC).", "pydefect, finite-size charge corrections, 12 runs: 2 to 3 s each on 4 vCPUs, summing to 28 s.", "Its runs, timed or not, include those on the perfect crystal, and the semilocal search for the defect's structures."]}}